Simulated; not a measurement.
{"formula": "BaPd6In4", "space_group": "P-6m2", "property": "Bader charges", "method": {"name": "r²SCAN, with Bader's analysis of the density", "program": "our DFT code", "known_error": "In our tests on over 100 crystals, our DFT code's and VASP's mean charges of an element differed by 0.01 e in the median, and by about 0.3 e at most, in perchlorates, where our DFT code's match a calculation with all the electrons."}, "notes": ["Sites are numbered by element in the order of the structure's list, and are given only where an element's atoms differ by 0.05 e or more.", "A Bader charge is not an oxidation state: in a salt it's usually smaller, and in an alloy it also counts how the atoms share the space.", "Our own script averages the atoms' charges, and gives any maximum of the density on a bond between two like atoms of a non-metal or metalloid to those atoms.", "Electrons between the atoms, as in an electride, count as an atom's unless the density has a maximum there."], "structure": {"cell": {"a": 7.733, "c": 4.269}, "sites": [["Ba", "1a", 0, 0, 0], ["Pd", "3j", 0.5351, 0.4649, 0], ["Pd", "3k", 0.2064, 0.7936, 0.5], ["In", "1c", "1/3", "2/3", 0], ["In", "3k", 0.7995, 0.2005, 0.5]], "relaxed_in": "r²SCAN", "starting_structure": "a calculated one from the Alexandria database"}, "values": {"mean_charges_e": {"Ba": 1.26, "Pd": -0.51, "In": 0.45}, "charges_of_unlike_sites_e": {"In1": 0.69, "In2": 0.37}, "mean_basin_volumes_Å3": {"Ba": 25.3, "Pd": 20.5, "In": 18.2}}, "ground_state": {"method": "r²SCAN", "program": "our DFT code", "energy_above_hull_meV_per_atom": 76, "magnetic_order": "none"}, "repeats": [{"of": "Bader's analysis", "report": ["The program critic2 divided VASP's r²SCAN density of our DFT code's structure among the atoms by Bader's method.", "Bader charges, in e, as each element's mean: Ba +1.26, Pd −0.51 and In +0.45.", "Where an element's atoms differ, their charges by site are: In1 +0.69 and In2 +0.37."]}], "run_times": {"this_property": ["Our DFT code, r²SCAN single point with Bader charges (11 atoms, 588 k-points): 48 s on 4 vCPUs (Intel Xeon)."]}}